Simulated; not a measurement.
{"formula": "MoSi2", "space_group": "P6_222", "property": "piezoelectric response", "method": {"name": "r²SCAN, from the Berry phases and stresses of strained cells, the Born charges and the vibrations at Γ, at 0 K", "program": "dft", "known_error": "In our tests of r²SCAN on three crystals like wurtzite, d₃₃ was 2 to 20% from the measured one, and a soft crystal's coefficients, or those whose electrons' and atoms' parts largely cancel, can be much further off."}, "notes": ["The coefficients are the independent ones of one domain, in Voigt's notation, with x along a and y in the plane of a and b. e is for a held strain, and d for a free crystal.", "The remaining notes are on the crystal's structure and ground state.", "A real form can lie above another if it is made at high pressure or temperature. DFT can also misrank two forms, as r²SCAN puts rutile above anatase, and hcp Co above bcc.", "In an intermetallic compound, boride, carbide or silicide of a transition metal, the gap in r²SCAN can be too wide as well as too narrow."], "structure": {"cell": {"a": 4.584, "c": 6.577}, "sites": [["Mo", "3c", 0.5, 0, 0], ["Si", "6i", 0.1639, 0.3278, 0]], "relaxed_in": "r²SCAN", "starting_structure": "a calculated one from the Materials Project"}, "values": {"largest_longitudinal_e_C_per_m2": 0.0, "largest_longitudinal_d_pC_per_N": 0.0, "largest_shear_d_pC_per_N": 3.8, "size_of_hydrostatic_d_pC_per_N": 0.0, "largest_longitudinal_g_mV_m_per_N": 0.0, "largest_thickness_coupling_k2_percent": 0.0, "largest_shear_thickness_coupling_k2_percent": 0.1, "largest_clamped_film_e31f_C_per_m2": 0.59, "largest_harvesting_figure_GPa": 0.7, "e_C_per_m2": {"e14": -0.59}, "d_pC_per_N": {"d14": -3.8}, "elastic_constants_GPa": {"C11": 442, "C12": 76.2, "C13": 130, "C33": 449, "C44": 157}}, "ground_state": {"method": "r²SCAN", "program": "dft", "energy_above_hull_meV_per_atom": 30, "magnetic_order": "none"}, "notes_on_the_results": {"notes": ["Its symmetry allows a shear response alone, and no longitudinal one. Of e₁₄, −0.38 comes from the electrons with the atoms held, and −0.21 from the atoms' shifts, to which the vibration at 283 cm⁻¹ (74% Si and 26% Mo, by kinetic energy) gives −0.42.", "A plate's most nearly longitudinal thickness vibration has a coupling k² of under 0.1%, however the plate is cut. A shear thickness vibration's k² is up to 0.1%, with the normal along any direction 43° from c.", "In a film that its substrate holds in the plane, the transverse coefficient e₃₁,f, which is the charge on its faces for a stretch in the plane, is up to 0.59 C/m² in size, with the film's normal along any direction normal to c. The harvesting figure e₃₁,f²/ε is up to 0.7 GPa, with the normal along any direction normal to c, where the film's relative permittivity is 54.8.", "The largest shear coefficient of any cut is 3.8 pC/N in size, with the field along any direction normal to c, and the shear in the plane normal to the field. The crystal isn't polar, so an equal pressure on all sides gives no polarisation.", "The remaining notes are on the crystal's structure and ground state.", "The crystal lies 30 meV per atom above another structure of this formula, a measured one (COD 1010282) in space group I4/mmm."]}, "run_times": {"this_property": ["r²SCAN DFPT Γ-point phonons, permittivity and Born charges with their ground state (9 atoms, 384 k-points, 384-point k-mesh for the field's response in a reduced basis): 89 s on 16 vCPUs (AMD EPYC).", "r²SCAN single point with Berry-phase polarisation, 3 runs (9 atoms, 700 k-points): 38 to 40 s each on 4 vCPUs (Intel Xeon), summing to 2.0 min.", "r²SCAN single point with Berry-phase polarisation, 2 runs (9 atoms, 700 k-points): 12 to 13 s each on 16 vCPUs (AMD EPYC).", "Together these used 38 vCPU-minutes."]}}